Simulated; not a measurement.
{"material": "amorphous SiO₂/largely crystalline HfO₂ with an oxide layer of 75% Nb and 25% Al", "family": "dipole layers between amorphous silica and largely crystalline hafnia", "design": {"dopant": "Nb", "codopant": "Al", "share": 25}, "added_cations_1e14_per_cm2": {"Al": 1.81, "Nb": 5.44}, "method": "Learned potentials made this structure. NEP89 quenched the two films, and PET-MAD relaxed them, and then, with every mass set to 25 u, melted the middle of the stack at 5000 K, held it at 3200 K for 4.5 ps, cooled it to 1400 K in 9 ps and then to 100 K, and relaxed it. r²SCAN at 500 eV (PAW, Γ point, dipole correction) then relaxed it for up to 12 steps, towards 0.12 eV/Å. Atoms tagged 0 stayed where the potentials put them, and those tagged 2 moved as one body. The undoped stacks' and crystalline oxides' values were calculated beforehand in the DFT code, with the same PAW files. A threshold shift is the vacuum step of a blank, which is the same stack with a layer of HfO₂, less this stack's.", "check_against_measurements": "This method missed its check: for six elements, differences between mean shifts were 0.32 V off, where 0.25 was allowed and predicting no change gives 0.44. That supports a large change's direction, and not its size. The other quantities are unchecked. Measured with Al alone, in other stacks: +40 mV for each 10¹⁴/cm² (Suarez-Segovia et al., IEEE Electron Device Letters), and +0.12 V for 0.56 nm of its oxide (Zheng et al., IEEE Transactions on Electron Devices, 2022). No measured shift was compared for Nb.", "limits": "There is no silicon channel, gate metal or fixed charge, and the layer was put at the interface by hand. The potentials have no explicit long-range electrostatics. PET-MAD's energies favour large dipoles more than r²SCAN's do, so it probably exaggerates differences between layers. The slab's free faces can set its gap. The melt's height is fixed by an assumed volume for each oxide, which the added thickness mostly repeats.", "note": "This is one small glass. Its step scatters from glass to glass by 0.6 to 1.2 V, depending on the layer, so only the mean of many is a prediction. A state's shares are as the DFT code divides it among the atoms, and another division would give other shares.", "zero_of_the_shifts": "The blank only adds HfO₂ to HfO₂, which should shift nothing, yet its vacuum step lies 0.26 ± 0.05 V from that of the stack with no layer, for an unknown cause. So the zero of these shifts is unsure by about that much, and those from the blank were mostly more negative than the measured ones. This layer's mean shift is negative from the blank and positive from the stack with no layer, so the calculation doesn't show which way it moves a threshold.", "threshold_shift_of_all_cells_V": {"mean": -0.023, "standard_error": 0.067, "cells": 127, "mean_from_the_stack_with_no_layer": 0.238}, "r2SCAN": {"vacuum_step_hafnia_less_silica_eV": -0.671, "slab_gap_eV": 3.199, "highest_filled_state_shares": {"O": 0.95, "Si": 0.0, "Hf": 0.05, "Nb": 0.0, "Al": 0.0}, "lowest_empty_state_shares": {"O": 0.32, "Si": 0.01, "Hf": 0.02, "Nb": 0.65, "Al": 0.0}, "threshold_shift_V": -0.558, "largest_force_left_eV_per_angstrom": 0.111, "dopants": {"Al": {"effective_coordination_number": 4.39, "oxygen_bond_angstrom": 1.796, "share_of_its_oxygens_on_Si": 0.11, "share_of_its_oxygens_on_Hf": 0.67}, "Nb": {"effective_coordination_number": 4.35, "oxygen_bond_angstrom": 1.896, "share_of_its_oxygens_on_Si": 0.14, "share_of_its_oxygens_on_Hf": 0.59}}, "Si_O_Si_bridges": 46, "oxygens_on_one_Si": 4, "O_O_bonds": 0}, "structure_from_the_learned_potentials": {"cell_angstrom": [10.5, 10.5, 30.0], "elements": "O Si O O Si Si O O O O O Si O Si O Si O O Si O O O O Si Si O Si O Si O Si O O O Si Si O O Si O O O Si O Si O Si Si Si O O O Si Si O O O Si O O O O O O O Si O O O O O O O O O Hf Hf O O O O O O O O Hf O O O O O O O Hf O O O O O O Hf Hf O O O O Hf O Hf Hf O O O Hf Hf O O O O Hf O O O Hf O Hf O O O Hf Hf Hf O Hf O Hf O Hf Hf Hf Hf O O Hf Nb Al O Nb O O O Al O O O O Nb O O O O O O O Nb O O O Nb Nb", "tags": "10000011001001100010110110111100101010111001000100110000111000100000101021221112222212211222121221111221111112211112122111212222222222111122111111111111111111111111111111", "positions_angstrom": [[8.329, 9.533, 9.925], [5.124, 1.172, 6.517], [5.323, 3.706, 8.855], [8.865, 1.651, 6.22], [7.66, 2.62, 6.739], [10.136, 1.412, 7.19], [7.868, 9.394, 15.225], [4.026, 0.431, 10.672], [8.237, 4.099, 6.487], [4.528, 6.225, 8.861], [0.028, 8.639, 12.463], [8.641, 9.618, 8.347], [7.549, 8.554, 5.496], [4.115, 2.547, 13.514], [3.365, 3.043, 12.191], [0.167, 6.698, 8.881], [8.772, 8.165, 7.645], [3.753, 8.69, 9.322], [2.987, 10.064, 9.758], [9.89, 0.076, 8.069], [9.844, 4.291, 10.436], [5.146, 1.408, 12.962], [0.75, 8.021, 8.085], [9.626, 7.461, 11.814], [1.114, 9.847, 12.323], [2.434, 0.303, 8.381], [7.199, 8.842, 10.867], [8.064, 7.927, 11.886], [2.325, 3.73, 11.202], [3.258, 4.529, 10.208], [5.025, 7.752, 8.906], [9.002, 6.321, 5.677], [6.194, 1.809, 10.577], [10.246, 2.674, 8.219], [9.602, 1.725, 12.344], [6.013, 2.256, 9.052], [0.468, 0.842, 12.604], [3.163, 4.462, 7.458], [10.326, 2.836, 9.844], [1.374, 4.74, 12.04], [6.29, 9.902, 11.697], [3.552, 1.296, 6.137], [1.809, 5.321, 7.156], [2.944, 1.872, 14.39], [9.44, 5.14, 6.705], [1.423, 5.681, 8.709], [2.34, 0.419, 6.771], [10.256, 4.609, 12.001], [8.935, 7.883, 6.037], [7.305, 10.165, 7.623], [1.782, 9.759, 10.837], [9.825, 3.279, 12.834], [4.047, 4.688, 8.85], [1.264, 8.144, 6.536], [5.156, 1.198, 8.155], [0.493, 4.634, 6.435], [6.211, 7.919, 9.991], [5.385, 0.747, 11.503], [9.444, 1.754, 10.708], [9.471, 5.82, 8.183], [0.996, 1.225, 6.366], [10.416, 8.448, 5.632], [9.657, 6.006, 12.55], [2.024, 6.709, 6.289], [6.22, 2.295, 6.027], [6.49, 9.203, 6.574], [7.465, 2.416, 8.343], [5.609, 8.139, 7.43], [10.206, 7.199, 10.324], [2.268, 9.375, 6.249], [1.386, 2.695, 10.351], [5.518, 10.246, 5.84], [4.405, 4.921, 24.454], [0.293, 4.868, 20.769], [6.889, 10.17, 22.687], [8.364, 3.17, 24.074], [9.435, 6.62, 20.35], [5.574, 8.361, 20.825], [5.926, 10.124, 19.046], [1.639, 3.167, 22.688], [4.407, 8.419, 24.451], [6.886, 3.171, 22.691], [9.612, 3.179, 22.486], [4.407, 1.42, 24.451], [0.902, 10.231, 19.346], [5.774, 4.921, 22.981], [4.364, 10.172, 22.494], [0.688, 2.223, 15.807], [2.991, 1.148, 20.365], [1.639, 6.667, 22.69], [1.965, 1.415, 24.501], [9.659, 1.422, 24.44], [5.468, 1.453, 20.809], [0.526, 4.917, 22.973], [5.502, 4.946, 20.891], [7.219, 8.421, 24.502], [1.964, 4.915, 24.503], [7.861, 3.166, 18.633], [5.565, 6.63, 18.996], [5.274, 3.259, 18.995], [1.653, 8.335, 19.182], [0.529, 8.416, 22.971], [4.361, 6.672, 22.496], [8.017, 6.486, 18.421], [9.088, 4.328, 15.947], [0.99, 8.745, 17.197], [6.188, 8.257, 15.193], [2.158, 3.036, 19.125], [6.793, 8.251, 19.097], [0.529, 1.416, 22.97], [7.22, 1.419, 24.501], [2.726, 0.229, 16.46], [10.259, 4.161, 18.352], [9.58, 10.153, 20.288], [9.419, 3.165, 20.108], [1.965, 8.418, 24.502], [10.29, 1.741, 18.473], [6.888, 6.67, 22.692], [1.642, 10.168, 22.685], [6.54, 1.623, 19.05], [0.262, 8.345, 20.843], [4.816, 9.701, 15.214], [9.658, 4.922, 24.447], [3.875, 3.07, 20.429], [9.659, 8.418, 24.442], [8.365, 6.668, 24.075], [4.359, 3.175, 22.496], [9.612, 6.671, 22.486], [7.217, 4.92, 24.504], [3.11, 3.166, 24.08], [8.365, 10.168, 24.072], [5.776, 1.419, 22.98], [9.615, 10.171, 22.486], [3.112, 10.166, 24.077], [3.012, 8.422, 20.744], [1.55, 5.013, 19.076], [2.979, 4.905, 20.603], [4.119, 6.634, 20.422], [3.111, 6.666, 24.08], [5.777, 8.42, 22.979], [4.258, 10.045, 20.406], [8.226, 1.202, 20.192], [8.285, 8.367, 20.441], [6.634, 4.862, 19.191], [9.801, 2.709, 16.916], [8.591, 0.45, 14.864], [4.784, 3.719, 14.406], [4.638, 10.125, 17.054], [6.377, 4.932, 16.991], [3.324, 4.763, 16.885], [8.236, 4.895, 20.485], [1.399, 1.436, 19.509], [2.801, 6.656, 18.836], [8.458, 1.605, 16.203], [0.304, 6.748, 18.914], [2.056, 9.815, 13.657], [1.718, 0.649, 15.051], [7.314, 6.518, 15.045], [3.514, 9.48, 18.508], [8.471, 1.061, 13.25], [10.282, 10.321, 15.301], [6.026, 8.547, 17.115], [0.229, 1.59, 20.887], [9.535, 7.178, 16.242], [9.8, 8.962, 16.675], [8.84, 9.446, 18.221], [5.462, 1.233, 17.219], [4.706, 6.726, 15.221], [4.746, 5.008, 15.888], [8.2, 5.821, 16.477]]}, "structure_after_r2SCAN": {"cell_angstrom": [10.5, 10.5, 30.0], "elements": "O Si O O Si Si O O O O O Si O Si O Si O O Si O O O O Si Si O Si O Si O Si O O O Si Si O O Si O O O Si O Si O Si Si Si O O O Si Si O O O Si O O O O O O O Si O O O O O O O O O Hf Hf O O O O O O O O Hf O O O O O O O Hf O O O O O O Hf Hf O O O O Hf O Hf Hf O O O Hf Hf O O O O Hf O O O Hf O Hf O O O Hf Hf Hf O Hf O Hf O Hf Hf Hf Hf O O Hf Nb Al O Nb O O O Al O O O O Nb O O O O O O O Nb O O O Nb Nb", "tags": "10000011001001100010110110111100101010111001000100110000111000100000101021221112222212211222121221111221111112211112122111212222222222111122111111111111111111111111111111", "positions_angstrom": [[8.36, 9.479, 9.925], [5.124, 1.172, 6.517], [5.323, 3.706, 8.855], [8.865, 1.651, 6.22], [7.66, 2.62, 6.739], [10.136, 1.412, 7.19], [7.935, 8.836, 14.848], [4.001, 0.383, 10.664], [8.237, 4.099, 6.487], [4.528, 6.225, 8.861], [0.0, 8.536, 12.423], [8.641, 9.618, 8.347], [7.549, 8.554, 5.496], [4.07, 2.303, 13.45], [3.374, 2.852, 12.114], [0.167, 6.698, 8.881], [8.772, 8.165, 7.645], [3.753, 8.69, 9.322], [2.967, 10.041, 9.738], [9.89, 0.076, 8.069], [9.853, 4.196, 10.453], [5.164, 1.224, 12.938], [0.75, 8.021, 8.085], [9.613, 7.335, 11.816], [1.124, 9.7, 12.236], [2.434, 0.303, 8.381], [7.228, 8.76, 10.835], [8.047, 7.796, 11.848], [2.348, 3.625, 11.179], [3.258, 4.494, 10.21], [5.025, 7.752, 8.906], [9.002, 6.321, 5.677], [6.184, 1.756, 10.561], [10.246, 2.674, 8.219], [9.651, 1.561, 12.327], [6.013, 2.256, 9.052], [0.54, 0.701, 12.576], [3.163, 4.462, 7.458], [10.345, 2.757, 9.846], [1.386, 4.581, 12.069], [6.302, 9.816, 11.625], [3.552, 1.296, 6.137], [1.809, 5.321, 7.156], [2.931, 1.59, 14.312], [9.44, 5.14, 6.705], [1.423, 5.681, 8.709], [2.34, 0.419, 6.771], [10.265, 4.468, 12.025], [8.935, 7.883, 6.037], [7.305, 10.165, 7.623], [1.729, 9.664, 10.732], [9.816, 3.121, 12.821], [4.047, 4.688, 8.85], [1.264, 8.144, 6.536], [5.156, 1.198, 8.155], [0.493, 4.634, 6.435], [6.237, 7.852, 9.957], [5.393, 0.649, 11.454], [9.502, 1.634, 10.687], [9.471, 5.82, 8.183], [0.996, 1.225, 6.366], [10.416, 8.448, 5.632], [9.677, 5.884, 12.551], [2.024, 6.709, 6.289], [6.22, 2.295, 6.027], [6.49, 9.203, 6.574], [7.465, 2.416, 8.343], [5.609, 8.139, 7.43], [10.194, 7.128, 10.327], [2.268, 9.375, 6.249], [1.418, 2.617, 10.293], [5.518, 10.246, 5.84], [4.519, 4.195, 24.147], [0.423, 4.146, 20.471], [7.003, 9.444, 22.379], [8.478, 2.444, 23.766], [9.615, 5.893, 20.03], [5.7, 7.667, 20.514], [6.023, 9.433, 18.72], [1.753, 2.441, 22.38], [4.521, 7.693, 24.144], [7.0, 2.445, 22.384], [9.726, 2.453, 22.179], [4.521, 0.694, 24.144], [0.995, 9.536, 19.008], [5.888, 4.195, 22.674], [4.479, 9.446, 22.187], [0.614, 1.72, 15.595], [3.102, 0.433, 20.07], [1.754, 5.941, 22.383], [2.079, 0.689, 24.194], [9.773, 0.696, 24.132], [5.59, 0.743, 20.491], [0.64, 4.192, 22.666], [5.62, 4.243, 20.588], [7.333, 7.696, 24.195], [2.078, 4.189, 24.196], [8.022, 2.49, 18.345], [5.693, 5.945, 18.692], [5.418, 2.563, 18.701], [1.776, 7.646, 18.869], [0.643, 7.69, 22.663], [4.475, 5.946, 22.188], [8.136, 5.8, 18.093], [9.042, 3.706, 15.699], [1.111, 8.035, 16.845], [6.281, 7.691, 14.884], [2.271, 2.311, 18.839], [6.924, 7.566, 18.794], [0.644, 0.69, 22.663], [7.334, 0.693, 24.194], [2.829, -0.222, 16.31], [10.363, 3.54, 18.082], [9.689, 9.44, 19.988], [9.612, 2.521, 19.871], [2.079, 7.692, 24.194], [10.403, 1.108, 18.219], [7.002, 5.944, 22.384], [1.756, 9.442, 22.378], [6.682, 0.919, 18.738], [0.396, 7.621, 20.526], [4.846, 9.065, 14.947], [9.772, 4.197, 24.14], [3.993, 2.356, 20.123], [9.774, 7.693, 24.135], [8.479, 5.942, 23.767], [4.474, 2.45, 22.189], [9.726, 5.945, 22.178], [7.332, 4.194, 24.197], [3.224, 2.44, 23.773], [8.48, 9.443, 23.764], [5.891, 0.694, 22.672], [9.729, 9.445, 22.178], [3.226, 9.44, 23.77], [3.128, 7.74, 20.448], [1.785, 4.316, 18.609], [3.117, 4.21, 20.207], [4.242, 5.957, 20.121], [3.225, 5.94, 23.773], [5.892, 7.695, 22.672], [4.377, 9.348, 20.109], [8.336, 0.451, 19.868], [8.422, 7.642, 20.116], [6.768, 4.168, 18.921], [9.729, 2.12, 16.771], [8.656, -0.077, 14.679], [4.743, 3.468, 14.33], [4.736, 9.484, 16.786], [6.392, 4.318, 16.754], [3.185, 4.128, 16.859], [8.362, 4.217, 20.199], [1.512, 0.727, 19.206], [2.979, 6.036, 18.525], [8.414, 0.929, 16.106], [0.481, 6.033, 18.584], [2.151, 9.547, 13.48], [1.774, 0.27, 14.954], [7.221, 5.875, 14.714], [3.623, 8.781, 18.199], [8.545, 0.784, 13.169], [10.358, 9.793, 15.1], [6.216, 7.927, 16.797], [0.354, 0.868, 20.594], [9.507, 6.582, 15.832], [9.928, 8.324, 16.356], [8.971, 8.751, 17.907], [5.576, 0.576, 16.925], [4.621, 6.246, 15.274], [4.661, 4.557, 15.897], [8.184, 5.228, 16.146]]}, "run_times": ["melt and quench of 2 cells with the learned potential PET-MAD, 64 runs (170 atoms): 2,141 to 6,332 s each on 4 vCPUs (AMD EPYC, Intel Xeon).", "r²SCAN relaxation, 128 runs (170 atoms): 119 to 1,205 s each on 16 vCPUs (AMD EPYC, Intel Xeon).", "HSE06 single point, 4 runs (170 atoms): 407 to 812 s each on 16 vCPUs (AMD EPYC)."]}